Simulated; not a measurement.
{"material": "amorphous SiO₂/largely crystalline HfO₂ with an oxide layer of 50% La and 50% Zr", "family": "dipole layers between amorphous silica and largely crystalline hafnia", "design": {"dopant": "Zr", "codopant": "La", "share": 50}, "added_cations_1e14_per_cm2": {"La": 3.63, "Zr": 3.63}, "method": "Learned potentials made this structure. NEP89 quenched the two films, and PET-MAD relaxed them, and then, with every mass set to 25 u, melted the middle of the stack at 5000 K, held it at 3200 K for 4.5 ps, cooled it to 1400 K in 9 ps and then to 100 K, and relaxed it. r²SCAN at 500 eV (PAW, Γ point, dipole correction) then relaxed it for up to 12 steps, towards 0.12 eV/Å. Atoms tagged 0 stayed where the potentials put them, and those tagged 2 moved as one body. The undoped stacks' and crystalline oxides' values were calculated beforehand in the DFT code, with the same PAW files. A threshold shift is the vacuum step of a blank, which is the same stack with a layer of HfO₂, less this stack's.", "check_against_measurements": "This method missed its check: for six elements, differences between mean shifts were 0.32 V off, where 0.25 was allowed and predicting no change gives 0.44. That supports a large change's direction, and not its size. The other quantities are unchecked. No measured shift was compared for Zr.", "limits": "There is no silicon channel, gate metal or fixed charge, and the layer was put at the interface by hand. The potentials have no explicit long-range electrostatics. PET-MAD's energies favour large dipoles more than r²SCAN's do, so it probably exaggerates differences between layers. The slab's free faces can set its gap. The melt's height is fixed by an assumed volume for each oxide, which the added thickness mostly repeats.", "note": "This is one small glass. Its step scatters from glass to glass by 0.6 to 1.2 V, depending on the layer, so only the mean of many is a prediction. A state's shares are as the DFT code divides it among the atoms, and another division would give other shares.", "zero_of_the_shifts": "The blank only adds HfO₂ to HfO₂, which should shift nothing, yet its vacuum step lies 0.26 ± 0.05 V from that of the stack with no layer, for an unknown cause. So the zero of these shifts is unsure by about that much, and those from the blank were mostly more negative than the measured ones.", "threshold_shift_of_all_cells_V": {"mean": -0.437, "standard_error": 0.067, "cells": 128, "mean_from_the_stack_with_no_layer": -0.173}, "r2SCAN": {"vacuum_step_hafnia_less_silica_eV": 0.127, "slab_gap_eV": 3.705, "highest_filled_state_shares": {"O": 0.94, "Si": 0.0, "Hf": 0.03, "Zr": 0.01, "La": 0.01}, "lowest_empty_state_shares": {"O": 0.69, "Si": 0.24, "Hf": 0.0, "Zr": 0.01, "La": 0.06}, "threshold_shift_V": -0.861, "largest_force_left_eV_per_angstrom": 0.067, "dopants": {"La": {"effective_coordination_number": 4.43, "oxygen_bond_angstrom": 2.351, "share_of_its_oxygens_on_Si": 0.07, "share_of_its_oxygens_on_Hf": 0.87}, "Zr": {"effective_coordination_number": 5.21, "oxygen_bond_angstrom": 2.087, "share_of_its_oxygens_on_Si": 0.15, "share_of_its_oxygens_on_Hf": 0.75}}, "Si_O_Si_bridges": 46, "oxygens_on_one_Si": 4, "O_O_bonds": 0}, "structure_from_the_learned_potentials": {"cell_angstrom": [10.5, 10.5, 30.0], "elements": "O O Si O O O O O O O Si O O O Si Si O O Si Si O O Si Si O O Si O Si Si O Si Si Si Si Si O Si Si O Si O Si O O O O O Si O O O O O O Si O O O O O O O Si O O Si O O O O O O Hf Hf Hf O O O Hf O O O O O Hf O O O Hf Hf Hf O O O Hf O O O O O Hf O O O O O O O Hf O O O O Hf O Hf O O Hf Hf O O O Hf O O O O O Hf O Hf Hf Hf Hf O Hf O O O Hf O Hf O O O O Zr O O O O O O O O Zr Zr Zr O La O La La La", "tags": "1010001011010010111101101000001110001111111110101111000010000010000101112211222121112211111212222121121221212212111112122111222222211112111222211111111111111111111111", "positions_angstrom": [[8.433, 8.805, 10.314], [10.096, 2.97, 6.38], [1.022, 9.618, 11.447], [10.276, 7.886, 8.504], [8.275, 9.634, 7.86], [0.673, 5.413, 7.622], [8.267, 4.601, 10.745], [6.567, 9.819, 5.715], [1.169, 6.339, 10.062], [10.22, 9.318, 14.906], [7.968, 6.648, 6.729], [5.766, 6.136, 13.177], [10.433, 0.871, 7.925], [6.603, 4.826, 8.722], [6.294, 7.286, 12.189], [10.237, 1.318, 6.37], [2.713, 6.8, 15.737], [8.489, 10.436, 12.349], [9.535, 1.207, 12.167], [2.328, 5.63, 10.931], [8.426, 7.992, 5.874], [3.55, 2.156, 11.504], [5.733, 4.497, 12.944], [3.906, 7.888, 8.279], [3.57, 6.64, 11.142], [9.047, 0.356, 5.746], [1.273, 0.52, 8.756], [5.052, 3.951, 6.9], [8.095, 9.594, 6.248], [8.754, 8.41, 8.812], [5.776, 4.263, 11.308], [3.774, 8.24, 11.21], [3.155, 2.685, 10.032], [2.573, 0.771, 6.216], [4.541, 2.48, 7.351], [5.128, 10.182, 6.381], [2.474, 8.998, 11.893], [3.31, 2.579, 13.077], [8.748, 8.905, 11.878], [4.845, 8.918, 14.968], [6.784, 5.071, 10.312], [5.158, 8.481, 12.045], [0.769, 4.267, 12.839], [2.801, 4.27, 10.204], [1.762, 5.528, 12.452], [2.347, 10.496, 7.652], [7.03, 3.9, 13.664], [4.578, 6.407, 8.131], [9.424, 3.54, 10.388], [0.165, 3.894, 11.366], [6.594, 6.639, 10.732], [9.096, 1.996, 10.817], [7.896, 7.128, 8.298], [5.435, 1.147, 7.062], [3.135, 2.264, 6.555], [9.962, 4.317, 7.343], [0.548, 0.529, 12.084], [4.354, 2.448, 8.957], [2.32, 7.533, 8.041], [6.473, 6.124, 6.372], [8.878, 5.3, 6.619], [1.109, 0.936, 5.535], [4.015, 8.691, 9.691], [0.96, 6.769, 8.516], [9.624, 3.639, 8.789], [4.681, 8.892, 7.266], [5.628, 5.337, 7.523], [1.847, 1.85, 9.506], [3.78, 10.468, 5.457], [0.272, 7.13, 16.67], [1.771, 3.088, 13.306], [1.014, 9.854, 9.855], [5.83, 5.694, 22.533], [7.085, 2.192, 24.114], [6.891, 5.763, 17.406], [5.784, 2.085, 20.302], [8.553, 5.696, 22.72], [5.831, 2.193, 22.532], [5.793, 0.443, 24.489], [4.57, 7.557, 16.333], [5.791, 7.449, 24.489], [9.801, 0.355, 20.982], [3.672, 1.355, 13.999], [7.26, 3.46, 20.482], [0.538, 3.945, 24.481], [9.669, 7.444, 23.007], [10.15, 7.353, 20.912], [7.347, 7.446, 21.063], [7.364, 0.869, 20.638], [2.467, 2.342, 20.372], [7.392, 1.979, 17.044], [7.087, 9.191, 24.114], [8.373, 5.954, 18.843], [3.305, 2.195, 22.728], [5.834, 9.189, 22.531], [9.668, 3.944, 23.006], [0.539, 0.444, 24.482], [4.142, 7.46, 20.852], [8.555, 9.193, 22.72], [2.075, 4.328, 20.664], [8.931, 2.112, 18.406], [4.417, 7.447, 23.019], [9.413, 2.811, 16.01], [8.235, 7.442, 24.537], [2.98, 3.944, 24.541], [5.827, 5.593, 19.301], [5.792, 3.947, 24.489], [1.905, 6.653, 19.387], [8.232, 3.944, 24.533], [1.83, 9.193, 24.114], [9.576, 4.141, 20.936], [0.538, 7.444, 24.482], [4.12, 0.778, 20.761], [5.854, 1.708, 15.731], [7.448, 5.56, 20.51], [3.517, 5.136, 18.132], [9.022, 2.208, 20.332], [0.581, 5.688, 22.525], [6.568, 7.726, 17.068], [1.831, 5.692, 24.113], [7.087, 5.694, 24.114], [9.018, 9.148, 19.154], [1.97, 9.796, 19.787], [5.827, 9.511, 19.409], [9.668, 0.445, 23.008], [3.303, 9.197, 22.728], [2.979, 0.445, 24.543], [3.304, 5.696, 22.727], [0.578, 2.192, 22.526], [8.234, 0.443, 24.536], [4.419, 0.445, 23.02], [0.32, 4.737, 18.434], [0.471, 5.535, 20.295], [3.895, 9.115, 19.727], [7.405, 9.292, 20.452], [4.42, 3.947, 23.017], [1.784, 4.033, 16.453], [1.725, 5.876, 17.405], [5.843, 2.174, 18.337], [0.58, 9.19, 22.526], [8.551, 2.193, 22.72], [1.832, 2.194, 24.113], [2.977, 7.444, 24.542], [0.229, 9.21, 20.348], [10.257, 4.92, 13.894], [4.322, 3.851, 13.444], [7.172, 3.9, 16.596], [10.364, 8.553, 11.994], [9.983, 0.816, 15.252], [8.331, 6.075, 15.815], [0.857, 1.086, 16.566], [8.251, 0.282, 16.15], [9.502, 2.016, 13.528], [0.591, 2.199, 19.712], [7.691, 7.993, 12.706], [4.412, 3.643, 20.815], [5.196, 5.609, 16.267], [3.788, 5.562, 20.0], [8.528, 4.315, 14.986], [0.644, 2.766, 17.674], [2.788, 2.438, 18.46], [4.167, 3.375, 16.648], [3.772, 8.311, 17.968], [0.89, 7.356, 14.533], [5.672, 0.216, 14.187], [8.809, 8.405, 16.887]]}, "structure_after_r2SCAN": {"cell_angstrom": [10.5, 10.5, 30.0], "elements": "O O Si O O O O O O O Si O O O Si Si O O Si Si O O Si Si O O Si O Si Si O Si Si Si Si Si O Si Si O Si O Si O O O O O Si O O O O O O Si O O O O O O O Si O O Si O O O O O O Hf Hf Hf O O O Hf O O O O O Hf O O O Hf Hf Hf O O O Hf O O O O O Hf O O O O O O O Hf O O O O Hf O Hf O O Hf Hf O O O Hf O O O O O Hf O Hf Hf Hf Hf O Hf O O O Hf O Hf O O O O Zr O O O O O O O O Zr Zr Zr O La O La La La", "tags": "1010001011010010111101101000001110001111111110101111000010000010000101112211222121112211111212222121121221212212111112122111222222211112111222211111111111111111111111", "positions_angstrom": [[8.412, 8.793, 10.308], [10.096, 2.97, 6.38], [1.028, 9.571, 11.434], [10.276, 7.886, 8.504], [8.275, 9.634, 7.86], [0.673, 5.413, 7.622], [8.292, 4.584, 10.732], [6.567, 9.819, 5.715], [1.166, 6.315, 10.055], [10.205, 9.094, 14.854], [7.968, 6.648, 6.729], [5.81, 6.023, 13.178], [10.433, 0.871, 7.925], [6.603, 4.826, 8.722], [6.302, 7.201, 12.204], [10.237, 1.318, 6.37], [2.737, 6.498, 15.822], [8.508, 10.375, 12.351], [9.547, 1.155, 12.194], [2.318, 5.592, 10.93], [8.426, 7.992, 5.874], [3.572, 2.08, 11.464], [5.793, 4.379, 12.948], [3.906, 7.888, 8.279], [3.565, 6.6, 11.111], [9.047, 0.356, 5.746], [1.273, 0.52, 8.756], [5.052, 3.951, 6.9], [8.095, 9.594, 6.248], [8.754, 8.41, 8.812], [5.816, 4.178, 11.299], [3.787, 8.191, 11.211], [3.152, 2.662, 10.031], [2.573, 0.771, 6.216], [4.541, 2.48, 7.351], [5.128, 10.182, 6.381], [2.485, 8.957, 11.868], [3.363, 2.462, 13.052], [8.762, 8.849, 11.875], [4.796, 8.583, 14.992], [6.795, 5.027, 10.319], [5.161, 8.395, 12.071], [0.812, 4.171, 12.848], [2.802, 4.244, 10.194], [1.777, 5.46, 12.454], [2.347, 10.496, 7.652], [7.09, 3.769, 13.65], [4.578, 6.407, 8.131], [9.439, 3.505, 10.4], [0.19, 3.848, 11.365], [6.581, 6.59, 10.729], [9.105, 1.963, 10.843], [7.896, 7.128, 8.298], [5.435, 1.147, 7.062], [3.135, 2.264, 6.555], [9.962, 4.317, 7.343], [0.557, 0.475, 12.081], [4.354, 2.448, 8.957], [2.32, 7.533, 8.041], [6.473, 6.124, 6.372], [8.878, 5.3, 6.619], [1.109, 0.936, 5.535], [4.043, 8.67, 9.697], [0.96, 6.769, 8.516], [9.624, 3.639, 8.789], [4.681, 8.892, 7.266], [5.628, 5.337, 7.523], [1.837, 1.859, 9.482], [3.78, 10.468, 5.457], [0.285, 6.852, 16.662], [1.832, 2.995, 13.264], [1.037, 9.843, 9.84], [5.836, 5.42, 22.578], [7.091, 1.918, 24.159], [6.901, 5.448, 17.455], [5.787, 1.827, 20.364], [8.56, 5.422, 22.764], [5.837, 1.919, 22.577], [5.799, 0.169, 24.534], [4.583, 7.258, 16.415], [5.798, 7.175, 24.534], [9.778, 0.053, 21.022], [3.695, 1.199, 13.93], [7.257, 3.191, 20.545], [0.544, 3.671, 24.526], [9.676, 7.17, 23.052], [10.145, 7.074, 20.959], [7.34, 7.18, 21.125], [7.349, 0.601, 20.705], [2.448, 2.065, 20.454], [7.391, 1.701, 17.1], [7.094, 8.917, 24.159], [8.371, 5.665, 18.895], [3.312, 1.921, 22.773], [5.84, 8.915, 22.576], [9.674, 3.67, 23.051], [0.545, 0.17, 24.526], [4.118, 7.184, 20.884], [8.561, 8.919, 22.765], [2.069, 4.059, 20.706], [8.902, 1.807, 18.467], [4.424, 7.173, 23.064], [9.448, 2.535, 16.083], [8.241, 7.168, 24.582], [2.986, 3.67, 24.586], [5.818, 5.302, 19.344], [5.798, 3.673, 24.534], [1.864, 6.368, 19.391], [8.239, 3.67, 24.578], [1.836, 8.919, 24.159], [9.579, 3.862, 20.981], [0.544, 7.17, 24.526], [4.122, 0.495, 20.807], [5.813, 1.401, 15.817], [7.434, 5.3, 20.562], [3.484, 4.841, 18.182], [9.013, 1.926, 20.393], [0.587, 5.414, 22.57], [6.581, 7.409, 17.102], [1.838, 5.418, 24.158], [7.093, 5.42, 24.159], [9.032, 8.852, 19.175], [1.978, 9.517, 19.848], [5.864, 9.232, 19.465], [9.675, 0.171, 23.053], [3.309, 8.923, 22.773], [2.985, 0.171, 24.588], [3.31, 5.422, 22.772], [0.584, 1.918, 22.571], [8.241, 0.169, 24.581], [4.425, 0.171, 23.065], [0.303, 4.416, 18.476], [0.459, 5.254, 20.338], [3.924, 8.867, 19.795], [7.437, 9.024, 20.513], [4.426, 3.673, 23.062], [1.777, 3.692, 16.497], [1.694, 5.541, 17.436], [5.847, 1.932, 18.388], [0.586, 8.916, 22.571], [8.557, 1.92, 22.765], [1.838, 1.92, 24.158], [2.984, 7.17, 24.587], [0.238, 8.925, 20.398], [10.31, 4.768, 13.937], [4.383, 3.715, 13.421], [7.191, 3.601, 16.592], [10.374, 8.488, 11.928], [9.962, 0.569, 15.281], [8.355, 5.779, 15.878], [0.794, 0.727, 16.647], [8.223, 0.013, 16.149], [9.523, 1.92, 13.578], [0.575, 1.909, 19.784], [7.703, 7.924, 12.691], [4.404, 3.369, 20.862], [5.194, 5.298, 16.339], [3.774, 5.292, 20.041], [8.592, 4.05, 15.029], [0.645, 2.44, 17.748], [2.759, 2.14, 18.538], [4.167, 3.071, 16.733], [3.806, 8.064, 18.035], [0.993, 7.202, 14.588], [5.619, -0.07, 14.272], [8.809, 8.113, 16.935]]}, "run_times": ["melt and quench of 2 cells with the learned potential PET-MAD, 64 runs (166 atoms): 2,901 to 5,282 s each on 4 vCPUs (AMD EPYC, Intel Xeon).", "r²SCAN relaxation, 128 runs (166 atoms): 140 to 1,942 s each on 16 vCPUs (AMD EPYC, Intel Xeon).", "HSE06 single point, 4 runs (166 atoms): 425 to 568 s each on 16 vCPUs (AMD EPYC)."]}